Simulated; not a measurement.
{"title": "Electromigration barriers: the Cu adatom on Cu(331)", "crystal": {"formula": "Cu", "structure": "fcc", "space group": "Fm-3m (225)", "r²SCAN conventional cell's edges in Å, and its angles": [3.576, 3.576, 3.576, 90.0, 90.0, 90.0]}, "face": "An ideal cut, bare and relaxed, with no search for a reconstruction.", "method": "Plane-wave PAW DFT, in a periodic slab of 77 atoms, 8.1 Å thick, with its lowest layers held, about 15 Å of vacuum and a dipole correction, at the perfect crystal's lattice at 0 K, with no spin–orbit coupling or zero-point energy. The learned potential PET-MAD proposed the starting structures, and gives none of the values. Structures and vibrations are r²SCAN's, without spin, with 0.25 eV of Gaussian smearing and k-points about 0.20 Å⁻¹ apart. Energies are single points on an interpolated mesh that is twice as fine, extrapolated from 0.15 eV of smearing to none, each with a search for lower electronic and magnetic states at 0.30 Å⁻¹. PBEsol and RPBE take those structures, scaled to their own volumes of the crystal. The smooth cutoff's middle is 450 eV in r²SCAN and 360 eV in the others.", "lab_check": "This method missed its lab check. The main method differed from 11 measured barriers of a metal's own adatom, on faces of Al, Cu, Ir, Rh and W, by 22% on average (9 too high), and gave no value for 1 more. Our limit for passing is 20%. Vacancies, formation energies and compounds' faces are unchecked.", "our_tests": "In r²SCAN, on pure metals, larger slabs moved 47 defects' easiest barriers on average by 5% of their mean size (0.29 eV at most, and 8 by over 10%), their formation energies by 10% (0.22 eV, and 22), and 39 activation energies by 4% (0.28 eV, and 7). Denser k-points moved barriers and activation energies by under 1% on average, and δD's prefactor by up to twofold. Compounds' faces weren't tested so. A search can miss a lower form or route. ", "about": "As this defect travels it carries 1 Cu atom with it. A migration barrier is the highest saddle of the lowest route found on which the defect advances without end, over the lowest form that has the same atoms, which needn't lie on that route. How much it carries depends on its number too, so the activation energy adds its formation energy, with atoms taken from or given to the bulk. δD is its number per area in equilibrium, with its vibrations' entropy, times its diffusion coefficient and an atom's volume, on a terrace with no steps or thermal expansion. Neither δD nor the activation energy is given where it forms for under 0.15 eV in this slab, since a face with so cheap a defect wouldn't stay as it was cut. Rates are from classical harmonic transition-state theory, with the forms in equilibrium with each other, and are poor for barriers under about 0.15 eV. All methods use r²SCAN's vibrations of all the free atoms, in which any mode under 0.5 THz counts as that, but for a saddle's unstable one. Diffusion is that of a walk on the listed hops. A hop with no prefactor of its own takes that of r²SCAN's limiting one, and a form with no vibrations of its own takes the entropy of r²SCAN's lowest. The walk's count of parallel paths can be threefold off. The temperatures stand for a working chip, an accelerated test and the hottest step in making its wiring, at zero pressure. The current's force isn't calculated here. Lengths are in Å, volumes in Å³, charges in e and moments in μB. Bader charges are rough, and are left out where the program found their basins unstable.", "search": {"about": "The potential tried the extra atom's hops, alone and in exchange with a neighbour. The defect could have at most two further misplaced atoms or empty sites, within about 5 Å, and no deeper than 1.6 Å. That width left out its displaced neighbours. It sought no saddle over 7 eV. r²SCAN screened the likely hops by single points, and refined the lowest routes by climbing-image elastic bands.", "on the potential": {"forms": 2, "elastic bands": 23}, "in r²SCAN": {"single points": 7, "relaxations": 2, "elastic bands": 3}}, "formation energy of its lowest form, eV": {"r²SCAN": 0.34, "PBEsol": 0.35, "RPBE": 0.28, "spread": "0.07 eV, or 22% of their mean size"}, "supercell": [[8.8493, 5.5105, 0.0], [-8.8493, 5.5105, 0.0], [0.0, 0.0, 23.0]], "top layers of the clean face, in r²SCAN": {"Cu": {"mean Bader charge": -0.02}}, "forms, with energies over each method's lowest": [{"form": 1, "energy, eV": {"r²SCAN": 0.0, "PBEsol": 0.0, "RPBE": 0.0}, "in r²SCAN": {"parts": [{"part": "Cu adatom", "height over the top": 0.74, "straight beneath": "no atom", "neighbours": {"Cu": "1 at 2.36, 2 at 2.44, 2 at 2.46"}, "Bader charge": -0.0}], "structure": {"elements, in order": "Cu78", "positions": [[3.7926, 3.7703, 6.5], [-3.7926, 7.2506, 7.3203], [5.0567, 5.2204, 8.1406], [3.7926, 3.1903, 8.9609], [-3.7926, 6.6706, 9.7812], [-2.5284, 9.2808, 6.5], [-1.2642, 7.2506, 7.3203], [7.5851, 5.2204, 8.1406], [-2.5284, 8.7008, 8.9609], [-1.2642, 6.6706, 9.7812], [0.0, 9.2808, 6.5], [1.2642, 7.2506, 7.3203], [-7.5851, 5.2204, 8.1406], [0.0, 8.7008, 8.9609], [1.2642, 6.6706, 9.7812], [1.2642, 3.7703, 6.5], [2.5284, 1.7401, 7.3203], [2.5284, 5.2204, 8.1406], [1.2642, 3.1903, 8.9609], [-6.3209, 6.6706, 9.7812], [2.5284, 9.2808, 6.5], [3.7926, 7.2506, 7.3203], [-5.0567, 5.2204, 8.1406], [2.5284, 8.7008, 8.9609], [3.7926, 6.6706, 9.7812], [-3.7926, 3.7703, 6.5], [-2.5284, 1.7401, 7.3203], [-2.5284, 5.2204, 8.1406], [-3.7926, 3.1903, 8.9609], [6.3209, 6.6706, 9.7812], [-1.2642, 3.7703, 6.5], [0.0, 1.7401, 7.3203], [0.0, 5.2204, 8.1406], [-1.2642, 3.1903, 8.9609], [0.0, 1.1601, 9.7812], [5.0551, 4.635, 10.5983], [3.7936, 2.6102, 11.4168], [-3.7899, 6.0822, 12.2182], [5.0589, 4.0202, 13.0857], [-5.0494, 7.5382, 13.871], [-6.3131, 5.5194, 14.574], [-1.2655, 10.1432, 10.5973], [-2.5288, 8.1267, 11.4139], [-1.2683, 6.094, 12.2156], [-1.2612, 9.5359, 13.0893], [-2.5205, 7.5361, 13.871], [-3.7862, 5.5244, 14.574], [1.2657, 10.1432, 10.5974], [0.0002, 8.1255, 11.4141], [1.2691, 6.0939, 12.216], [1.2619, 9.5359, 13.0893], [0.0005, 7.5433, 13.8683], [-1.2562, 5.515, 14.6044], [2.528, 4.6345, 10.6004], [1.2682, 2.6036, 11.406], [-6.3219, 6.0826, 12.2162], [2.5362, 4.0213, 13.0851], [1.2783, 2.0201, 13.88], [0.0006, 0.0301, 14.583], [-5.0549, 4.635, 10.5982], [2.5292, 8.1266, 11.414], [3.7905, 6.0823, 12.2183], [-5.0583, 4.0201, 13.0856], [2.5214, 7.5362, 13.8713], [1.2576, 5.5159, 14.6048], [-2.5277, 4.6344, 10.6004], [-3.7932, 2.6101, 11.4167], [6.3225, 6.0827, 12.216], [-2.5353, 4.0211, 13.0851], [5.0502, 7.5382, 13.8709], [3.7872, 5.5246, 14.5742], [0.0002, 4.6368, 10.5936], [-1.2677, 2.6037, 11.406], [0.0002, 0.5671, 12.2099], [0.0007, 4.0407, 13.0102], [-1.277, 2.0206, 13.8798], [6.314, 5.5195, 14.5735], [0.0012, 3.5197, 15.313]]}}}, {"form": 2, "energy, eV": {"r²SCAN": 0.62, "PBEsol": 0.66, "RPBE": 0.46}, "in r²SCAN": {"parts": [{"part": "Cu adatom", "height over the top": 1.49, "straight beneath": "no atom", "neighbours": {"Cu": "1 at 2.32, 2 at 2.38"}}]}}], "hops, with energies likewise": [{"hop": 1, "from form": 1, "to form": 1, "moves": ["Cu goes 2.53 Å"], "saddle, eV": {"r²SCAN": 0.34, "PBEsol": 0.36, "RPBE": 0.3}, "r²SCAN Vineyard prefactor from form 1, THz": 3.1}, {"hop": 2, "from form": 1, "to form": 2, "moves": ["Cu goes 2.57 Å"], "saddle, eV": {"r²SCAN": 0.65, "PBEsol": 0.69, "RPBE": 0.51}}, {"hop": 3, "from form": 2, "to form": 1, "moves": ["Cu goes 2.47 Å, from Cu's site to off the sites", "Cu goes 2.37 Å, from off the sites to Cu's site"], "saddle, eV": {"r²SCAN": 0.82, "PBEsol": 0.85, "RPBE": 0.66}, "r²SCAN Vineyard prefactor from form 1, THz": 55.0}], "directions": {"along [-110]": {"the hops in one period of r²SCAN's route, each in some orientation and sense": [1], "limiting hop": {"r²SCAN": 1, "PBEsol": 1, "RPBE": 1}, "migration barrier, eV": {"r²SCAN": 0.34, "PBEsol": 0.36, "RPBE": 0.3, "spread": "0.06 eV, or 18% of their mean size"}, "activation energy, with its formation, eV": {"r²SCAN": 0.69, "PBEsol": 0.71, "RPBE": 0.58, "spread": "0.13 eV, or 20% of their mean size"}, "rates": {"r²SCAN unstable mode, i THz": 2.0, "r²SCAN Vineyard prefactor from form 1, in the fixed cell, THz": 3.1, "log10 of the passages over one such saddle each way, per second, over the number of defects in the lowest form": {"100 °C": {"r²SCAN": 7.8, "PBEsol": 7.6, "RPBE": 8.4, "spread": 0.8}, "300 °C": {"r²SCAN": 9.5, "PBEsol": 9.3, "RPBE": 9.8, "spread": 0.5}, "400 °C": {"r²SCAN": 9.9, "PBEsol": 9.8, "RPBE": 10.2, "spread": 0.4}}}, "log10 of the defect's own diffusion coefficient at 300 °C, in cm²/s": {"r²SCAN": -5.7, "PBEsol": -5.9, "RPBE": -5.3}, "log10 of δD, in cm³/s": {"100 °C": {"r²SCAN": -19.7, "PBEsol": -20.0, "RPBE": -18.3, "spread": 1.7}, "300 °C": {"r²SCAN": -16.4, "PBEsol": -16.7, "RPBE": -15.5, "spread": 1.2}, "400 °C": {"r²SCAN": -15.5, "PBEsol": -15.7, "RPBE": -14.8, "spread": 0.9}}, "limiting saddle, in r²SCAN": {"moving atoms": [{"element": "Cu", "off the straight line": 0.03, "neighbours": {"Cu": "1 at 2.28, 1 at 2.30, 2 at 2.53"}, "Bader charge": 0.04}], "structure": {"elements, in order": "Cu78", "positions": [[3.7926, 3.7703, 6.5], [-3.7926, 7.2506, 7.3203], [5.0567, 5.2204, 8.1406], [3.7926, 3.1903, 8.9609], [-3.7926, 6.6706, 9.7812], [-2.5284, 9.2808, 6.5], [-1.2642, 7.2506, 7.3203], [7.5851, 5.2204, 8.1406], [-2.5284, 8.7008, 8.9609], [-1.2642, 6.6706, 9.7812], [0.0, 9.2808, 6.5], [1.2642, 7.2506, 7.3203], [-7.5851, 5.2204, 8.1406], [0.0, 8.7008, 8.9609], [1.2642, 6.6706, 9.7812], [1.2642, 3.7703, 6.5], [2.5284, 1.7401, 7.3203], [2.5284, 5.2204, 8.1406], [1.2642, 3.1903, 8.9609], [-6.3209, 6.6706, 9.7812], [2.5284, 9.2808, 6.5], [3.7926, 7.2506, 7.3203], [-5.0567, 5.2204, 8.1406], [2.5284, 8.7008, 8.9609], [3.7926, 6.6706, 9.7812], [-3.7926, 3.7703, 6.5], [-2.5284, 1.7401, 7.3203], [-2.5284, 5.2204, 8.1406], [-3.7926, 3.1903, 8.9609], [6.3209, 6.6706, 9.7812], [-1.2642, 3.7703, 6.5], [0.0, 1.7401, 7.3203], [0.0, 5.2204, 8.1406], [-1.2642, 3.1903, 8.9609], [0.0, 1.1601, 9.7812], [5.0494, 4.6362, 10.6039], [3.7811, 2.6126, 11.4339], [-3.7826, 6.0916, 12.2202], [5.0302, 4.0214, 13.0958], [-5.0793, 7.5261, 13.9043], [-6.2971, 5.4628, 14.5718], [-1.2803, 10.14, 10.5827], [-2.5378, 8.1206, 11.4147], [-1.2541, 6.0856, 12.2365], [-1.3022, 9.5445, 13.0603], [-2.5383, 7.5437, 13.8783], [-3.7682, 5.5192, 14.5743], [1.2642, 10.1378, 10.576], [-0.0086, 8.1319, 11.401], [1.2641, 6.1164, 12.2055], [1.2641, 9.5527, 13.0481], [-0.0257, 7.621, 13.8585], [-1.2261, 5.5407, 14.607], [2.526, 4.633, 10.6229], [1.2641, 2.6057, 11.3992], [-6.2952, 6.0472, 12.1774], [2.5048, 4.0165, 13.1417], [1.264, 1.8564, 13.7558], [-0.0242, -0.0476, 14.5718], [-5.0407, 4.6296, 10.5827], [2.5369, 8.1319, 11.401], [3.7824, 6.0856, 12.2365], [-5.019, 4.0341, 13.0603], [2.5538, 7.6209, 13.8584], [1.264, 5.732, 14.58], [-2.5211, 4.6362, 10.6039], [-3.7832, 2.6101, 11.4147], [6.3108, 6.0916, 12.2202], [-2.5021, 4.0215, 13.0958], [5.0663, 7.5437, 13.8783], [3.7541, 5.5406, 14.607], [0.0023, 4.633, 10.6229], [-1.2529, 2.6126, 11.4339], [-0.0259, 0.5368, 12.1774], [0.0234, 4.0165, 13.1418], [-1.242, 2.0157, 13.9043], [6.2963, 5.5192, 14.5744], [1.2641, 3.5468, 15.2929]]}}}, "across [-110]": {"the hops in one period of r²SCAN's route, each in some orientation and sense": [3, 2], "limiting hop": {"r²SCAN": 3, "PBEsol": 3, "RPBE": 3}, "migration barrier, eV": {"r²SCAN": 0.82, "PBEsol": 0.85, "RPBE": 0.66, "spread": "0.18 eV, or 24% of their mean size"}, "activation energy, with its formation, eV": {"r²SCAN": 1.16, "PBEsol": 1.2, "RPBE": 0.95, "spread": "0.25 eV, or 23% of their mean size"}, "rates": {"r²SCAN unstable mode, i THz": 1.8, "r²SCAN Vineyard prefactor from form 1, in the fixed cell, THz": 55.0, "modes too soft to be harmonic, which count as 0.5 THz, with a slightly unstable one negative": [0.4], "log10 of the passages over one such saddle each way, per second, over the number of defects in the lowest form": {"100 °C": {"r²SCAN": 2.7, "PBEsol": 2.3, "RPBE": 4.8, "spread": 2.5}, "300 °C": {"r²SCAN": 6.6, "PBEsol": 6.3, "RPBE": 7.9, "spread": 1.6}, "400 °C": {"r²SCAN": 7.6, "PBEsol": 7.4, "RPBE": 8.8, "spread": 1.4}}}, "log10 of the defect's own diffusion coefficient at 300 °C, in cm²/s": {"r²SCAN": -8.0, "PBEsol": -8.2, "RPBE": -6.6}, "log10 of δD, in cm³/s": {"100 °C": {"r²SCAN": -24.1, "PBEsol": -24.7, "RPBE": -21.2, "spread": 3.5}, "300 °C": {"r²SCAN": -18.7, "PBEsol": -19.0, "RPBE": -16.8, "spread": 2.2}, "400 °C": {"r²SCAN": -17.2, "PBEsol": -17.5, "RPBE": -15.6, "spread": 1.9}}, "limiting saddle, in r²SCAN": {"moving atoms": [{"element": "Cu", "off the straight line": 0.39, "neighbours": {"Cu": "1 at 2.29, 2 at 2.34, 2 at 2.52, 2 at 2.79"}, "Bader charge": -0.0}, {"element": "Cu", "off the straight line": 0.94, "neighbours": {"Cu": "1 at 2.29, 2 at 2.37"}, "Bader charge": -0.04}], "structure": {"elements, in order": "Cu78", "positions": [[3.7926, 3.7703, 6.5], [-3.7926, 7.2506, 7.3203], [5.0567, 5.2204, 8.1406], [3.7926, 3.1903, 8.9609], [-3.7926, 6.6706, 9.7812], [-2.5284, 9.2808, 6.5], [-1.2642, 7.2506, 7.3203], [7.5851, 5.2204, 8.1406], [-2.5284, 8.7008, 8.9609], [-1.2642, 6.6706, 9.7812], [0.0, 9.2808, 6.5], [1.2642, 7.2506, 7.3203], [-7.5851, 5.2204, 8.1406], [0.0, 8.7008, 8.9609], [1.2642, 6.6706, 9.7812], [1.2642, 3.7703, 6.5], [2.5284, 1.7401, 7.3203], [2.5284, 5.2204, 8.1406], [1.2642, 3.1903, 8.9609], [-6.3209, 6.6706, 9.7812], [2.5284, 9.2808, 6.5], [3.7926, 7.2506, 7.3203], [-5.0567, 5.2204, 8.1406], [2.5284, 8.7008, 8.9609], [3.7926, 6.6706, 9.7812], [-3.7926, 3.7703, 6.5], [-2.5284, 1.7401, 7.3203], [-2.5284, 5.2204, 8.1406], [-3.7926, 3.1903, 8.9609], [6.3209, 6.6706, 9.7812], [-1.2642, 3.7703, 6.5], [0.0, 1.7401, 7.3203], [0.0, 5.2204, 8.1406], [-1.2642, 3.1903, 8.9609], [0.0, 1.1601, 9.7812], [5.0543, 4.6389, 10.603], [3.7855, 2.6175, 11.4226], [-3.7939, 6.0876, 12.2205], [5.0616, 4.0408, 13.1012], [-5.0779, 7.5417, 13.8722], [-6.4566, 5.5444, 14.6089], [-1.266, 10.1516, 10.5853], [-2.5509, 8.1108, 11.3904], [-1.2591, 6.1071, 12.2221], [-1.3146, 9.4978, 12.986], [-2.5471, 7.55, 13.8771], [-3.8317, 5.542, 14.5774], [1.2661, 10.1516, 10.5853], [0.0, 8.1143, 11.3843], [1.2589, 6.1073, 12.2221], [1.3143, 9.4978, 12.9862], [-0.0003, 7.6229, 13.9148], [-1.2682, 5.5572, 14.5681], [2.522, 4.6355, 10.6012], [1.2555, 2.5996, 11.4314], [-6.3252, 6.0868, 12.2247], [2.535, 4.0458, 13.0843], [1.2646, 2.0745, 13.8716], [-0.0003, -0.7358, 14.7602], [-5.0542, 4.6387, 10.603], [2.5509, 8.1108, 11.3905], [3.7938, 6.0877, 12.2204], [-5.062, 4.0407, 13.1015], [2.5466, 7.5498, 13.8771], [1.2673, 5.5571, 14.568], [-2.5219, 4.6354, 10.6013], [-3.7856, 2.6175, 11.4226], [6.3252, 6.0868, 12.2248], [-2.5354, 4.0454, 13.0848], [5.0774, 7.5413, 13.8722], [3.8309, 5.5416, 14.5774], [0.0, 4.6343, 10.6001], [-1.2556, 2.5995, 11.4317], [0.0001, 0.5338, 12.2771], [-0.0004, 4.0532, 13.0807], [-1.2646, 2.0736, 13.8724], [6.4555, 5.5436, 14.6089], [0.0018, 1.3336, 15.7361]]}}}}, "repeated in a wider and thicker slab of 180 sites, with no vibrations": {"formation energy, eV": {"r²SCAN": 0.3, "PBEsol": 0.32, "RPBE": 0.24}, "migration barrier, eV": {"along [-110]": {"r²SCAN": 0.34, "PBEsol": 0.36, "RPBE": 0.3}, "across [-110]": {"r²SCAN": 0.85, "PBEsol": 0.88, "RPBE": 0.7}}}, "for reference, copper's adatom on (111), calculated alike": {"migration barrier, eV": {"r²SCAN": 0.05, "PBEsol": 0.05, "RPBE": 0.05}, "activation energy, with its formation, eV": {"r²SCAN": 0.94, "PBEsol": 0.99, "RPBE": 0.75}}, "run_times": ["r²SCAN relaxation of the crystal, and its stresses in each functional, in the DFT code (1 atoms): 13 s on 16 vCPUs (AMD EPYC).", "r²SCAN relaxation of the clean face in the DFT code, 2 runs (11 to 15 atoms): 23 to 46 s each on 16 vCPUs (AMD EPYC, Intel Xeon).", "r²SCAN relaxation, 3 runs (77 to 180 atoms): 72 to 106 s each on 16 vCPUs (AMD EPYC, Intel Xeon).", "r²SCAN single point, with a search for lower electronic states, in the DFT code, 3 runs (77 to 78 atoms): 356 to 895 s each on 16 vCPUs (AMD EPYC, Intel Xeon).", "PBEsol single point, with a search for lower electronic states, in the DFT code, 9 runs (77 to 181 atoms): 13 to 24 s each on one H100.", "RPBE single point, with a search for lower electronic states, in the DFT code, 7 runs (77 to 181 atoms): 15 to 20 s each on one H100.", "r²SCAN vibrations in the DFT code (77 atoms): 58 s on one H100.", "search for forms and paths on a learned potential, 2 runs (78 to 181 atoms): 710 to 718 s each on 16 vCPUs (AMD EPYC).", "r²SCAN single points on proposed structures in the DFT code, 2 runs (78 atoms): 53 to 347 s each on 16 vCPUs (AMD EPYC, Intel Xeon).", "r²SCAN relaxation, 4 runs (78 to 181 atoms): 10 to 20 s each on one H100.", "r²SCAN climbing-image elastic band in the DFT code, 5 runs (78 to 181 atoms): 677 to 2,193 s each on 16 vCPUs (AMD EPYC, Intel Xeon).", "PBEsol single point, with a search for lower electronic states, in the DFT code, 3 runs (78 to 180 atoms): 164 to 557 s each on 16 vCPUs (AMD EPYC, Intel Xeon).", "RPBE single point, with a search for lower electronic states, in the DFT code, 5 runs (78 atoms): 185 to 202 s each on 16 vCPUs (AMD EPYC, Intel Xeon).", "r²SCAN vibrations, for some of the atoms, in the DFT code, 6 runs (78 atoms): 120 to 150 s each on one H100.", "r²SCAN single point, with a search for lower electronic states, in the DFT code, 8 runs (78 to 181 atoms): 21 to 31 s each on one H100.", "r²SCAN single point, with a search for lower electronic states, in the DFT code, in which at least one calculation stopped for want of memory (180 atoms): 558 s on 16 vCPUs (AMD EPYC).", "r²SCAN single point, with a search for lower electronic states, in the DFT code (180 atoms): 427 s on 32 vCPUs (AMD EPYC).", "RPBE single point, with a search for lower electronic states, in the DFT code, in which at least one calculation stopped for want of memory (180 atoms): 403 s on 16 vCPUs (Intel Xeon).", "r²SCAN single points on proposed structures in the DFT code, 2 runs (181 atoms): 22 to 30 s each on one H100.", "r²SCAN climbing-image elastic band in the DFT code, 2 runs (181 atoms): 40 to 87 s each on one H100."]}